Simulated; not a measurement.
{"formula": "CsYbS2", "space_group": "P6_3/mmc", "property": "lattice thermal conductivity", "of": {"temperature_K": 300}, "method": {"name": "the phonons' Boltzmann equation with three-phonon, four-phonon and isotope scattering but none by electrons or spins, and wave-like tunnelling between branches, on forces from r²SCAN+rVV10", "program": "The DFT code, phono3py 4.13 and FourPhonon 1.3, with our own scripts for the force constants", "known_error": "In our test on six metals, against the lattice's part in published calculations that have the electrons' scattering, three came within 15% and three were about 2 to 4 times too high, and four carbides and nitrides that we checked for their high values were 4 to 9 times too high."}, "notes": ["The crystal is taken as perfectly ordered, and any mixing of its elements on one kind of site, as in a solid solution, would usually lower the conductivity, and greatly if their masses differ widely.", "The conductivity is a mean over directions, for the perfect lattice as it is at 0 K, whether or not that survives to this temperature.", "The force constants were fitted to the forces in 40 randomly displaced supercells, without the long-range forces of Born charges, which need a gap.", "The strongest bonds set the cubic forces' share, which says little of a loosely held atom.", "The carriers' medians are weighted by the heat that each mode carries, and that of the free path needn't be the product of the other two. These medians follow whichever modes still carry the heat, so more scattering can raise them.", "The carriers' speed along a direction is only its part that way, and the figures that name no direction are of the mean.", "Branches are counted from the lowest at each wavevector.", "The phonons' mesh has 1,445 wavevectors, and a listed mode's share of the heat is that of all its equivalent wavevectors together. The modes nearest Γ also stand for the longer waves that the mesh misses, so their shares, and those of the lowest frequencies, depend on the mesh. The four-phonon rates are sampled at random, so the lifetime and share of a mode that is scattered mostly that way can be far off.", "Tunnelling between branches is in the conductivity, and is left out of the shares of the heat and of the medians.", "The grains' walls are taken to scatter every phonon. The values by axis within one grain include tunnelling.", "The heat capacity and the diffusivity too are the vibrations' alone.", "The supercells' electrons are smeared by 0.2 eV, which weakens any anomaly that comes from the Fermi surface.", "Wavevectors q are in the reciprocal axes of the conventional cell.", "The values leave out spin–orbit coupling.", "The remaining notes are on the crystal's structure and ground state.", "r²SCAN binds trivalent Yb too weakly, by about 0.6 eV for each Yb atom beyond its usual error, and divalent YbCl₂ by 0.4, in our tests against measurement. It also puts Yb's filled 4f levels too high, which narrows the gap of a compound of divalent Yb or closes it.", "r²SCAN+rVV10 can give a metal moments that are too large, or that the real one lacks, and can choose the wrong order."], "caution": "Some of these results are doubtful; see the notes after them.", "structure": {"cell": {"a": 4.035, "c": 15.827}, "sites": [["Cs", "2c", "1/3", "2/3", 0.25], ["Yb", "2a", 0, 0, 0], ["S", "4f", "1/3", "2/3", 0.5895]], "relaxed_in": "r²SCAN+rVV10", "starting_structure": "a calculated one from the Materials Project"}, "values": {"conductivity_W_per_m_K": 5.3, "conductivity_by_axis_W_per_m_K": {"a": 6.5, "b": 6.5, "c": 3.0}, "isotopically_pure_conductivity_W_per_m_K": 5.4, "conductivity_in_100_nm_grains_W_per_m_K": 3.7, "conductivity_by_axis_within_one_100_nm_grain_W_per_m_K": {"a": 4.6, "b": 4.6, "c": 1.9}, "frequency_below_which_heat_is_carried_in_100_nm_grains_cm-1": {"50%": 66, "90%": 105}, "percent_of_heat_by_the_lowest_three_branches_in_100_nm_grains": 31, "lattice_thermal_diffusivity_mm2_per_s": 3.8, "isochoric_heat_capacity_MJ_per_m3_K": 1.41, "heat_carriers": {"median_free_path_nm": 31, "median_speed_km_per_s": 1.6, "median_lifetime_ps": 20, "percent_of_heat_capacity_that_carries_half_the_heat": 4.8}, "heat_carriers_along_the_best_direction": {"median_speed_km_per_s": 1.2, "median_lifetime_ps": 20, "percent_of_heat_capacity_that_carries_half_the_heat": 3.5}, "heat_carriers_along_the_worst_direction": {"median_speed_km_per_s": 1.4, "median_lifetime_ps": 20, "percent_of_heat_capacity_that_carries_half_the_heat": 0.67}, "frequency_below_which_heat_is_carried_cm-1": {"50%": 62, "90%": 100}, "percent_of_heat_by_frequency_cm-1": {"0 to 20": 7, "20 to 40": 19, "40 to 60": 22, "60 to 80": 27, "80 to 100": 14, "100 to 120": 5, "over 120": 5}, "percent_of_heat_by_branch": {"1": 11, "2": 11, "3": 15, "4": 6, "5": 7, "6": 6, "7 to 24": 44}, "modes_that_carry_the_most_heat": [{"branch": 3, "at": "q = (1/17, 0, 0)", "equivalent_wavevectors": 6, "frequency_cm-1": 21, "speed_km_per_s": 3.6, "lifetime_ps": 91, "percent_of_heat": 3.3}, {"branch": 2, "at": "q = (1/17, 0, 1/5)", "equivalent_wavevectors": 12, "frequency_cm-1": 15, "speed_km_per_s": 2.2, "lifetime_ps": 100, "percent_of_heat": 2.2}, {"branch": 1, "at": "q = (1/17, 0, 0)", "equivalent_wavevectors": 6, "frequency_cm-1": 12, "speed_km_per_s": 2.1, "lifetime_ps": 140, "percent_of_heat": 1.7}, {"branch": 3, "at": "q = (1/17, 0, 1/5)", "equivalent_wavevectors": 12, "frequency_cm-1": 26, "speed_km_per_s": 3.6, "lifetime_ps": 25, "percent_of_heat": 1.6}, {"branch": 3, "at": "q = (0, 0, 1/5)", "equivalent_wavevectors": 2, "frequency_cm-1": 17, "speed_km_per_s": 4.0, "lifetime_ps": 110, "percent_of_heat": 1.2}, {"branch": 1, "at": "q = (1/17, 0, 1/5)", "equivalent_wavevectors": 12, "frequency_cm-1": 15, "speed_km_per_s": 2.1, "lifetime_ps": 54, "percent_of_heat": 1.1}, {"branch": 9, "at": "q = (3/17, 1/17, 2/5)", "equivalent_wavevectors": 24, "frequency_cm-1": 78, "speed_km_per_s": 2.0, "lifetime_ps": 36, "percent_of_heat": 1.0}, {"branch": 9, "at": "q = (3/17, 1/17, 1/5)", "equivalent_wavevectors": 24, "frequency_cm-1": 80, "speed_km_per_s": 1.9, "lifetime_ps": 40, "percent_of_heat": 1.0}], "heat_capacity_weighted_anharmonic_linewidth_percent_of_frequency": 0.86, "cubic_forces_at_classical_thermal_displacements_percent_of_harmonic": 21, "four_phonon_percent_of_heat_carrying_phonons_scattering": 23, "tunnelling_percent_of_conductivity": 1}, "ground_state": {"method": "r²SCAN+rVV10", "program": "dft", "energy_above_hull_meV_per_atom": 0, "magnetic_order": "antiferromagnetic"}, "notes_on_the_results": {"notes": ["The forces are those of the antiferromagnetic state that was calculated, at 0 K. Its spins then have less symmetry than the crystal, so the fit averages the force constants over their domains, and misses the harmonic forces by 0.7%. Heat that the spins carry is left out, and so is their scattering of phonons. That scattering would lower the lattice's part, above all where the spins are disordered.", "In r²SCAN+rVV10 the crystal has no gap, or one of under 0.1 eV. Heat that electrons carry, which is most of a good metal's, is left out, and so is their scattering of phonons. In our test, InAs, InSb and black phosphorus, whose calculated gaps are under 0.1 eV, came within 13% of their measured conductivities. Cu, TiC and θ-TaN came within 15% of the lattice's part in published calculations that have that scattering, but W was 4 times as high. Al was about 2 to 3.5 times as high as published even without it. TiN, HfN, TaC and NbC, which were checked for their high values, were 4 to 9 times as high as published lattice parts.", "The conductivity would be 52% higher without four-phonon scattering, and 12% lower in the relaxation-time approximation. The rise without four-phonon scattering is more than those collisions' share suggests, partly since it rests on modes with little other scattering, which are sampled coarsely.", "Our own correction for the longest sound waves, which phono3py's mesh samples poorly, gives 5% of the conductivity.", "By the fitted force constants, the lowest optical mode at Γ is 37 cm⁻¹, moving the atoms mostly perpendicular to c, with 78% of its kinetic energy on Yb and 22% on S; and the lowest mode of the waves that double the cell, at A, is 22 cm⁻¹, moving the atoms mostly perpendicular to c, with 51% of its kinetic energy on Yb, 31% on Cs and 17% on S. Under 40 cm⁻¹ the fit can be off by tens of cm⁻¹, and can hide a weak instability. A mode can be low because its atoms are heavy, so these shares needn't show which atom is held most loosely.", "In its harmonic spectrum, by frozen waves, a mode at Γ or on the zone's boundary is too soft, beside the calculation's noise, to be sure of its frequency or that it's real.", "The remaining notes are on the crystal's structure and ground state.", "With an open 4f shell on Yb, the crystal may really have a gap: in our tests r²SCAN left none in NaYbS₂, to which HSE06 gave 2.2 eV."]}, "run_times": {"this_property": ["Drawing of randomly displaced supercells: 1 s on 4 vCPUs (AMD EPYC).", "r²SCAN+rVV10 single point, 44 runs (spin-polarised): from 75 s (48 atoms, 18 k-points) to 6.4 min (80 atoms, 24 k-points) on 16 vCPUs (AMD EPYC), summing to 2.1 h.", "phono3py and FourPhonon, phonon Boltzmann transport with three-phonon scattering and randomly sampled four-phonon processes, after a fit of force constants to given forces (8 atoms, 1,445 three-phonon q-points): 4.2 min on 16 vCPUs (AMD EPYC).", "Together these used 34 vCPU-hours."]}}